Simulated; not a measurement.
{"title": "Co-reactant's ligand exchange, on α-cristobalite SiO₂(101) with 4.9 single silanols per nm²: first HfCp(NMe₂)₃ binds at O–H and loses NMe₂ as HNMe₂; and in this step H₂O replaces the grafted group's Cp with OH, releasing CpH", "sort": "co-reactant's ligand exchange", "process": "Steps of this sort occur in a co-reactant's half-cycle of atomic layer deposition. These molecules and this surface are one of many combinations that were calculated for comparison, and need not be a working process.", "equation": "O–Hf(C₅H₅)(NMe₂)₂* + H₂O → O–Hf(NMe₂)₂(OH)* + CpH", "notation": "A star marks what is bound to the surface. The atoms before a grafted atom count the surface's hydrogens that its ligands have taken, and it may be bonded to more. Cp is cyclopentadienyl and NMe₂ is dimethylamido.", "surface": "α-cristobalite SiO₂(101) with 4.9 single silanols per nm², carrying the product of O–H* + HfCp(NMe₂)₃ → O–Hf(C₅H₅)(NMe₂)₂* + HNMe₂. Its Hf atom is bonded to one O of the face's own", "molecules": ["HfCp(NMe₂)₃, (cyclopentadienyl)tris(dimethylamido)hafnium", "H₂O, water", "CpH, cyclopentadiene"], "series": [{"series": "on α-cristobalite SiO₂(101) with 4.9 single silanols per nm²: first M(C₅H₅)(NMe₂)₃ binds at O–H and loses NMe₂ as HNMe₂; and in this step H₂O replaces the grafted group's Cp with OH, releasing CpH", "what_changes": "the central atom M", "here": "Hf"}, {"series": "on α-cristobalite SiO₂(101) with 4.9 single silanols per nm²: first HfCp(NMe₂)₃ binds at O–H and loses NMe₂ as HNMe₂; and in this step H₂O replaces the grafted group's L with OH, releasing HL", "what_changes": "which ligand L reacts", "here": "Cp"}, {"series": "on α-cristobalite SiO₂(101) with 4.9 single silanols per nm²: first HfCp(NMe₂)₃ binds at O–H and loses NMe₂ as HNMe₂; and in this step HY replaces the grafted group's Cp with Y, releasing CpH", "what_changes": "the molecule HY", "here": "H₂O"}], "method": {"slab": "The slab was cut from the bulk crystal, with two sheets of tetrahedra. Its lowest layers are held at the bulk's places, and their cut bonds are capped with H. Its top was annealed with the learned potential PET-MAD-S 1.6, and r²SCAN+rVV10 then chose among several forms. The cell has r²SCAN+rVV10's own lattice constants. For this record DFT relaxed all but the 40 held atoms of the slab's 140 (HfSi₃₂C₉H₃₂N₂O₆₄), in a periodic cell of 12.86 by 12.86 Å at 99° (1.63 nm²) that is 25 Å high.", "dft": "Plane-wave PAW DFT in our DFT code, with a cutoff of 540 eV (around which the plane waves fade out), the Γ point alone, Gaussian smearing of 0.01 eV and a dipole correction. Each gas is one molecule in a box, at the same cutoff. Structures were converged on r²SCAN+rVV10's own forces, to 0.03 eV/Å unless a doubt says otherwise, by our optimiser, in which a learned potential only chooses the next point. Each energy is then a single point with a search for lower electronic states, magnetic ones included. The values in HSE06-D3(BJ), rev-vdW-DF2, RPBE and ωB97M-V are such single points on r²SCAN+rVV10's structures, and not those methods' own minima or saddles. RPBE has no dispersion term, so can put a state that dispersion binds, as it does a large adsorbed molecule, far too high.", "search": "Paths were searched with the potential PET-MAD (PET-MAD-S 1.6, learned from r²SCAN without spin), with D3(BJ) added. From 6 choices of reacting atoms it relaxed 200 poses with the bonds half made, tried to climb from 33 of them to saddles, and drove the bonds from 20 other starts, and found 17 paths, repeats included. The choices were of these sorts: at the grafted Hf, with the molecule's hydrogen going straight to the C₅H₅; at the grafted Hf, with the molecule's proton passed on by an OH bonded to one Si. A second learned potential made 143 further searches for saddles and relaxed 200 poses of the adsorbed gas. The path that is given began as the second potential's proposal. 7 of the lowest paths were then tried in DFT. The record gives one that runs downhill from the gas if there is one, and otherwise the lowest, preferring those without side reactions. Each saddle has a negative curvature in DFT, and was followed down on both sides. A lower path, or another reaction altogether, may exist. Any barrier between the gas and the path's start wasn't searched for in DFT.", "zero_point_terms": "They are harmonic, from the vibrations of 14 atoms at and around the reacting bonds, with all the others held. Each is for r²SCAN+rVV10's own states, and needn't suit a method whose value is between others.", "warnings": "The optimiser's points go through the program's interface for dynamics, which can warn of a trajectory's energy whenever the search jumps to an unrelated structure. A real change of electronic state at a given structure shows against its single point, and is then listed as a doubt."}, "known_errors": ["This sort of step missed our check against measurements. Against 4 measured apparent activation energies, of silanes with silica's OH and of water with Al–CH₃, with zero-point terms added, r²SCAN+rVV10 was off by 0.27 eV on average (31% of their mean size), and too low in 2. On the same structures the error was 0.26 eV (30%) in HSE06-D3(BJ), 0.28 eV (33%) in rev-vdW-DF2, 0.48 eV (56%) in RPBE. Of 5 differences over 0.3 eV between those cases, r²SCAN+rVV10 had the right sign in 3, and was off by 0.45 eV (55%) on average. One reference was measured in supercritical CO₂, and one is our slope through two measured rates. No barrier of a metal precursor, or on a nitride, was checked. As a rough test of energies, one molecule's ligand exchanges in r²SCAN+rVV10 released this share of a whole cycle's measured heat, which includes the film's condensation: 72% for Al₂O₃.", "In 97 random steps of this kind, searched with one potential, a second search with twice the tries found a path more than 0.1 eV lower, or one with no barrier, in 16, where barriers averaged 0.9 eV. Three slower ones hadn't ended, and neither search can find a mechanism that wasn't among its routes.", "On our structures, mostly of non-metals, VASP's single points repeated 133 of r²SCAN+rVV10's barriers to 0.008 eV on average (1% of their mean size), and 159 reaction energies to 0.012 eV (1%). A finer k-mesh moved such values by under 0.01 eV on average (under 1%), and by 0.17 eV at most.", "Energies are electronic ones, extrapolated to no smearing, with no zero-point, thermal or entropy terms and no spin–orbit coupling. They hold for this slab and coverage, and the slab's size wasn't varied for this case."], "doubts": ["Some of these results are doubtful; see the notes after them."], "reacting_bonds": {"site_and_mechanism": "at the grafted Hf, with the molecule's hydrogen going straight to the C₅H₅", "bonds_to_form": ["H142–C113", "Hf112–O141"], "bonds_to_break": ["O141–H142"], "bonds_free_to_break_or_stay": ["Hf112–C113", "Hf112–C114", "Hf112–C115", "Hf112–C116", "Hf112–C117"]}, "outcome": "One saddle was found on the path.", "values": [{"quantity": "barrier", "definition": "The energy of the saddle less that of the adsorbed complex. The path itself starts 0.69 eV above the latter, and no barrier between those two was calculated.", "eV": {"r²SCAN+rVV10": 1.07, "HSE06-D3(BJ)": 1.19, "rev-vdW-DF2": 1.03, "RPBE": 1.09, "ωB97M-V": 1.22}, "agreement": "The slab's 4 methods with dispersion span 0.19 eV, or 18% of r²SCAN+rVV10's value.", "zero_point_term_to_add_eV": {"r²SCAN+rVV10": -0.17}}, {"quantity": "saddle's energy from the gas", "definition": "The energy of the saddle less that of the reactants apart. It's negative where the saddle lies below the gas's level.", "eV": {"r²SCAN+rVV10": 0.28, "HSE06-D3(BJ)": 0.43, "rev-vdW-DF2": 0.3, "RPBE": 0.74, "ωB97M-V": 0.52}, "agreement": "The slab's 4 methods with dispersion agree on the sign, and span 0.24 eV, or 86% of r²SCAN+rVV10's value. RPBE, without dispersion, has the same sign as r²SCAN+rVV10.", "zero_point_term_to_add_eV": {"r²SCAN+rVV10": -0.07}}, {"quantity": "reverse barrier", "definition": "The energy of the saddle less that of the path's end.", "eV": {"r²SCAN+rVV10": 0.57, "HSE06-D3(BJ)": 0.7, "rev-vdW-DF2": 0.64, "RPBE": 0.98, "ωB97M-V": 0.78}, "agreement": "The slab's 4 methods with dispersion span 0.21 eV, or 37% of r²SCAN+rVV10's value.", "zero_point_term_to_add_eV": {"r²SCAN+rVV10": -0.08}}, {"quantity": "adsorption energy", "definition": "The energy of the adsorbed complex less that of the reactants apart. It's negative where the gas binds, before it reacts. Only places near the reacting sites were searched.", "eV": {"r²SCAN+rVV10": -0.79, "HSE06-D3(BJ)": -0.76, "rev-vdW-DF2": -0.72, "RPBE": -0.34, "ωB97M-V": -0.7}, "agreement": "The slab's 4 methods with dispersion agree on the sign, and span 0.09 eV, or 11% of r²SCAN+rVV10's value. RPBE, without dispersion, has the same sign as r²SCAN+rVV10.", "zero_point_term_to_add_eV": {"r²SCAN+rVV10": 0.11}}, {"quantity": "reaction energy", "definition": "The energy of the products apart less that of the reactants apart. It's negative where the step releases energy. The surface after was relaxed from this path's end, and may not be in its lowest form.", "eV": {"r²SCAN+rVV10": 0.2, "HSE06-D3(BJ)": 0.26, "rev-vdW-DF2": 0.12, "RPBE": -0.39, "ωB97M-V": 0.23}, "agreement": "The slab's 4 methods with dispersion agree on the sign, and span 0.14 eV, or 70% of r²SCAN+rVV10's value. RPBE, without dispersion, has the opposite sign to r²SCAN+rVV10.", "zero_point_term_to_add_eV": {"r²SCAN+rVV10": -0.02}}, {"quantity": "reaction energy to the lowest product found", "definition": "The same equation's energy, to the lowest product of a separate search over sites and conformers, which a learned potential proposed and DFT relaxed. No path to that product was calculated. This case's series take this value. Its route or site, before it relaxed: at the grafted Hf, with the molecule's proton passed on by an OH bonded to one Si. In it O97 is bonded to H142 and Si73; Hf112 is bonded to O98, N133, O141, N124 and O104; O141 is bonded to H143 and Hf112; H142 is bonded to O97.", "eV": {"r²SCAN+rVV10": 0.14, "HSE06-D3(BJ)": 0.19, "rev-vdW-DF2": 0.09, "RPBE": -0.45, "ωB97M-V": 0.16}, "agreement": "The slab's 4 methods with dispersion agree on the sign, and span 0.10 eV, or 71% of r²SCAN+rVV10's value. RPBE, without dispersion, has the opposite sign to r²SCAN+rVV10."}, {"quantity": "reaction energy before anything leaves", "definition": "The energy of the path's end less that of the reactants apart.", "eV": {"r²SCAN+rVV10": -0.29, "HSE06-D3(BJ)": -0.28, "rev-vdW-DF2": -0.34, "RPBE": -0.23, "ωB97M-V": -0.27}, "agreement": "The slab's 4 methods with dispersion agree on the sign, and span 0.07 eV, or 24% of r²SCAN+rVV10's value. RPBE, without dispersion, has the same sign as r²SCAN+rVV10.", "zero_point_term_to_add_eV": {"r²SCAN+rVV10": 0.01}}, {"quantity": "desorption energy of what leaves", "definition": "The energy of the products apart less that of the path's end. It includes the surface's relaxation afterwards, and no barrier to it was searched for.", "eV": {"r²SCAN+rVV10": 0.49, "HSE06-D3(BJ)": 0.54, "rev-vdW-DF2": 0.45, "RPBE": -0.16, "ωB97M-V": 0.5}, "agreement": "The slab's 4 methods with dispersion agree on the sign, and span 0.09 eV, or 18% of r²SCAN+rVV10's value. RPBE, without dispersion, has the opposite sign to r²SCAN+rVV10.", "zero_point_term_to_add_eV": {"r²SCAN+rVV10": -0.04}}], "rate_constants": {"about": "log₁₀ of rates in s⁻¹ over one saddle at one site, by harmonic transition-state theory. Each takes its method's energies, and r²SCAN+rVV10's quantum vibrations of the atoms that the zero-point terms cover, with those under 50 cm⁻¹ raised to that. The spread is that of the methods with dispersion. It isn't the whole error, since tunnelling, other paths, anharmonic motion and the other atoms' entropy are left out. None is given where a barrier is too low for the theory, or from a molecule that the method binds by under 3kT. They haven't been checked against measurements, and aren't rates of growth or etching.", "tables": [{"of": "From the gas over the saddle. It's for a free site and an ideal gas at 1 Torr, and holds while adsorbed molecules mostly desorb again. None is given where they would mostly fill the site.", "rates": [{"celsius": 100, "log10_per_second": {"r²SCAN+rVV10": -0.2, "HSE06-D3(BJ)": -2.2, "rev-vdW-DF2": -0.5, "RPBE": -6.5, "ωB97M-V": -3.4}, "spread_in_decades": 3.2}, {"celsius": 200, "log10_per_second": {"r²SCAN+rVV10": 0.4, "HSE06-D3(BJ)": -1.2, "rev-vdW-DF2": 0.1, "RPBE": -4.6, "ωB97M-V": -2.2}, "spread_in_decades": 2.6}, {"celsius": 300, "log10_per_second": {"r²SCAN+rVV10": 0.8, "HSE06-D3(BJ)": -0.6, "rev-vdW-DF2": 0.5, "RPBE": -3.4, "ωB97M-V": -1.4}, "spread_in_decades": 2.2}, {"celsius": 400, "log10_per_second": {"r²SCAN+rVV10": 1.1, "HSE06-D3(BJ)": -0.1, "rev-vdW-DF2": 0.8, "RPBE": -2.5, "ωB97M-V": -0.8}, "spread_in_decades": 1.9}]}, {"of": "From the adsorbed complex over the saddle. The molecule can desorb instead, so this doesn't rank gases by how readily they react.", "rates": [{"celsius": 100, "log10_per_second": {"r²SCAN+rVV10": 1.1, "HSE06-D3(BJ)": -0.6, "rev-vdW-DF2": 1.6, "RPBE": 0.7, "ωB97M-V": -1.0}, "spread_in_decades": 2.6}, {"celsius": 200, "log10_per_second": {"r²SCAN+rVV10": 3.6, "HSE06-D3(BJ)": 2.3, "rev-vdW-DF2": 4.1, "RPBE": 3.4, "ωB97M-V": 2.0}, "spread_in_decades": 2.1}, {"celsius": 300, "log10_per_second": {"r²SCAN+rVV10": 5.3, "HSE06-D3(BJ)": 4.3, "rev-vdW-DF2": 5.7, "RPBE": 5.1, "ωB97M-V": 4.0}, "spread_in_decades": 1.7}, {"celsius": 400, "log10_per_second": {"r²SCAN+rVV10": 6.5, "HSE06-D3(BJ)": 5.6, "rev-vdW-DF2": 6.8, "RPBE": 6.4, "ωB97M-V": 5.4}, "spread_in_decades": 1.4}]}, {"of": "Backwards from the path's end over the saddle. The molecule can desorb instead, so this doesn't rank gases by how readily they react.", "rates": [{"celsius": 100, "log10_per_second": {"r²SCAN+rVV10": 4.8, "HSE06-D3(BJ)": 2.9, "rev-vdW-DF2": 3.8, "RPBE": null, "ωB97M-V": 1.8}, "spread_in_decades": 3.0}, {"celsius": 200, "log10_per_second": {"r²SCAN+rVV10": 6.1, "HSE06-D3(BJ)": 4.6, "rev-vdW-DF2": 5.3, "RPBE": null, "ωB97M-V": 3.8}, "spread_in_decades": 2.3}, {"celsius": 300, "log10_per_second": {"r²SCAN+rVV10": 6.9, "HSE06-D3(BJ)": 5.8, "rev-vdW-DF2": 6.3, "RPBE": null, "ωB97M-V": 5.1}, "spread_in_decades": 1.8}, {"celsius": 400, "log10_per_second": {"r²SCAN+rVV10": 7.6, "HSE06-D3(BJ)": 6.5, "rev-vdW-DF2": 7.0, "RPBE": null, "ωB97M-V": 5.9}, "spread_in_decades": 1.7}]}]}, "states": {"about": "All of these are r²SCAN+rVV10's, unless a key names another method. An atom's number is its place in the cell, and a bonded neighbour is any atom within about 1.3 times the sum of the covalent radii, which at a saddle can be a mere contact. Energies count from the surface before the step, with any arriving gas far away. An imaginary wavenumber is from DFT's curvature along a direction that the optimiser's model gave, so its size is a lower limit. Stiff vibrations are the harmonic ones above 1300 cm⁻¹, of the atoms around the reacting bonds alone. A slab's gap and edges are those of the whole thin slab at its k-points, surface states and underside included, so they aren't the material's own. Where a molecule has no bound empty level, its LUMO is a state of its box. The dipole is the whole cell's, and is positive where its positive end is on top.", "in_order": [{"state": "the surface before the step", "is": "a minimum", "lengths_Å": {"Hf112–C113": 2.48, "Hf112–C114": 2.48, "Hf112–C115": 2.51, "Hf112–C116": 2.52, "Hf112–C117": 2.5}, "bonded_neighbours_Å": {"Hf112": "O98 1.98, N133 2.01, N124 2.10, C114 2.48, C113 2.48, C117 2.50, C115 2.51, C116 2.52, C134 2.80", "C113": "H118 1.08, C117 1.42, C114 1.42, Hf112 2.48", "C114": "H119 1.08, C115 1.42, C113 1.42, Hf112 2.48", "C115": "H120 1.08, C116 1.41, C114 1.42, Hf112 2.51", "C116": "H121 1.08, C115 1.41, C117 1.42, Hf112 2.52", "C117": "H122 1.08, C113 1.42, C116 1.42, Hf112 2.50"}, "bader_charges_e": {"Hf112": 2.42, "C113": -0.17, "C114": -0.18, "C115": -0.16, "C116": -0.15, "C117": -0.16}, "gap_eV": {"r²SCAN+rVV10": 4.27, "HSE06-D3(BJ)": 5.05}, "band_edges_from_the_vacuum_eV": {"r²SCAN+rVV10": {"highest_filled": -5.33, "lowest_empty": -1.06}, "HSE06-D3(BJ)": {"highest_filled": -5.92, "lowest_empty": -0.87}}, "dipole_e_Å": 0.47}, {"state": "the arriving gas", "is": "a molecule of H₂O", "lengths_Å": {"O141–H142": 0.96}, "stiff_vibrations_per_cm": [1642, 3811, 3913], "bonded_neighbours_Å": {"O141": "H142 0.96, H143 0.96", "H142": "O141 0.96"}, "bader_charges_e": {"O141": -1.13, "H142": 0.57}, "homo_lumo_gap_eV": {"r²SCAN+rVV10": 7.22, "HSE06-D3(BJ)": 7.97}}, {"state": "the adsorbed complex", "is": "a minimum off the path, the lowest that was found with the gas whole, which may lie at another site", "energy_eV": -0.79, "lengths_Å": {"O141–H142": 0.96, "H143–O105": 1.65, "O141–H103": 1.76}, "bonded_neighbours_Å": {"H103": "O100 0.97", "O105": "H109 1.03, Si82 1.61", "O141": "H142 0.96, H143 1.00", "H142": "O141 0.96", "H143": "O141 1.00"}, "bader_charges_e": {"H103": 0.65, "O105": -1.51, "O141": -1.22, "H142": 0.58, "H143": 0.65, "sum over the atoms from the gas": 0.01}, "gap_eV": {"r²SCAN+rVV10": 4.28, "HSE06-D3(BJ)": 5.03}, "dipole_e_Å": 0.76}, {"state": "the path's start", "is": "a minimum", "energy_eV": -0.1, "lengths_Å": {"H142–C113": 2.02, "Hf112–O141": 2.21, "O141–H142": 0.99, "Hf112–C113": 3.4, "Hf112–C114": 3.93, "Hf112–C115": 3.61, "Hf112–C116": 2.78, "Hf112–C117": 2.58}, "other_bonds_since_the_reactants": "O104–Hf112 formed"}, {"state": "the saddle", "is": "a saddle", "energy_eV": 0.28, "lengths_Å": {"H142–C113": 1.34, "Hf112–O141": 2.06, "O141–H142": 1.29, "Hf112–C113": 3.76, "Hf112–C114": 4.09, "Hf112–C115": 3.67, "Hf112–C116": 3.03, "Hf112–C117": 3.18}, "angles_deg": {"O141–H142–C113": 166, "Hf112–C113–H142": 38, "H142–O141–Hf112": 113, "C113–Hf112–O141": 42, "C114–Hf112–O141": 47, "C115–Hf112–O141": 66, "C116–Hf112–O141": 78, "C117–Hf112–O141": 63}, "imaginary_wavenumber_per_cm": 917, "bonded_neighbours_Å": {"Hf112": "O98 1.97, O141 2.06, O104 2.43, N133 2.01, N124 2.15", "C113": "H118 1.08, H142 1.34, C117 1.44, C114 1.44", "C114": "H119 1.08, C115 1.38, C113 1.44", "C115": "H120 1.08, C114 1.38, C116 1.44", "C116": "H121 1.08, C117 1.38, C115 1.44", "C117": "H122 1.08, C116 1.38, C113 1.44", "O141": "H143 0.97, Hf112 2.06", "H142": "C113 1.34"}, "bader_charges_e": {"Hf112": 2.59, "C113": -0.19, "C114": -0.06, "C115": -0.12, "C116": -0.14, "C117": -0.1, "O141": -1.26, "H142": 0.43}, "gap_eV": {"r²SCAN+rVV10": 3.9, "HSE06-D3(BJ)": 4.73}, "dipole_e_Å": 0.09, "other_bonds_since_the_reactants": "O104–Hf112 formed"}, {"state": "the path's end", "is": "a minimum", "energy_eV": -0.29, "lengths_Å": {"H142–C113": 1.1, "Hf112–O141": 1.95, "O141–H142": 2.92, "Hf112–C113": 5.0, "Hf112–C114": 4.88, "Hf112–C115": 4.7, "Hf112–C116": 4.67, "Hf112–C117": 4.84}, "bonded_neighbours_Å": {"Hf112": "O141 1.95, O98 1.97, O104 2.46, N133 2.01, N124 2.13", "C113": "H118 1.10, H142 1.10, C117 1.49, C114 1.50", "C114": "H119 1.08, C115 1.35, C113 1.50", "C115": "H120 1.08, C114 1.35, C116 1.46", "C116": "H121 1.08, C117 1.35, C115 1.46", "C117": "H122 1.08, C116 1.35, C113 1.49", "O141": "H143 0.96, Hf112 1.95", "H142": "C113 1.10"}, "bader_charges_e": {"Hf112": 2.58, "C113": 0.02, "C114": -0.09, "C115": -0.05, "C116": -0.03, "C117": -0.03, "O141": -1.25, "H142": 0.03}, "gap_eV": {"r²SCAN+rVV10": 3.35, "HSE06-D3(BJ)": 4.38}, "dipole_e_Å": 0.27, "other_bonds_since_the_reactants": "O104–Hf112 formed"}, {"state": "the surface after the step", "is": "a minimum", "lengths_Å": {"Hf112–O141": 1.96}, "stiff_vibrations_per_cm": [3914], "bonded_neighbours_Å": {"Hf112": "O141 1.96, O98 1.97, O104 2.45, N133 2.01, N124 2.12", "O141": "H143 0.96, Hf112 1.96"}, "bader_charges_e": {"Hf112": 2.58, "O141": -1.27}, "gap_eV": {"r²SCAN+rVV10": 4.04, "HSE06-D3(BJ)": 4.81}, "band_edges_from_the_vacuum_eV": {"r²SCAN+rVV10": {"highest_filled": -5.27, "lowest_empty": -1.23}, "HSE06-D3(BJ)": {"highest_filled": -5.9, "lowest_empty": -1.09}}, "dipole_e_Å": 0.28, "other_bonds_since_the_reactants": "O104–Hf112 formed"}, {"state": "the leaving gas", "is": "a molecule of C₅H₆", "lengths_Å": {"H142–C113": 1.1}, "bonded_neighbours_Å": {"C113": "H118 1.10, H142 1.10, C114 1.50, C117 1.50", "C114": "H119 1.08, C115 1.35, C113 1.50", "C115": "H120 1.08, C114 1.35, C116 1.46", "C116": "H121 1.08, C117 1.35, C115 1.46", "C117": "H122 1.08, C116 1.35, C113 1.50", "H142": "C113 1.10"}, "bader_charges_e": {"C113": 0.02, "C114": -0.05, "C115": -0.04, "C116": -0.04, "C117": -0.05, "H142": 0.03}, "homo_lumo_gap_eV": {"r²SCAN+rVV10": 4.15, "HSE06-D3(BJ)": 5.0}}]}, "structures": {"about": "Positions in Å of the reacting groups and the atoms that hold them, with the vacuum along +z. The slab is periodic in its plane, so two bonded atoms may be printed a cell apart. The minima and saddles are r²SCAN+rVV10's.", "the path's start": "Hf112 2.49 11.51 15.57; C113 3.94 9.73 18.09; C114 5.18 9.41 17.51; C115 5.71 10.58 16.92; C116 4.80 11.63 17.13; C117 3.67 11.10 17.83; H118 3.30 9.05 18.63; H119 5.66 8.44 17.54; H120 6.68 10.66 16.45; H121 4.97 12.67 16.91; H122 2.90 11.70 18.31; O141 3.19 9.43 15.34; H142 3.68 9.17 16.17; H143 3.74 9.08 14.61", "the saddle": "Hf112 2.58 11.46 15.47; C113 5.06 9.63 17.63; C114 6.19 10.16 16.90; C115 6.02 11.52 16.76; C116 4.82 11.90 17.46; C117 4.29 10.78 18.06; H118 5.07 8.68 18.14; H119 6.99 9.57 16.47; H120 6.70 12.21 16.26; H121 4.48 12.92 17.60; H122 3.42 10.74 18.69; O141 3.47 9.60 15.56; H142 4.27 9.46 16.56; H143 3.88 9.10 14.84", "the path's end": "Hf112 2.52 11.59 15.47; C113 7.23 10.42 16.67; C114 7.39 11.46 15.61; C115 7.05 12.66 16.12; C116 6.63 12.49 17.51; C117 6.72 11.19 17.84; H118 8.18 9.91 16.87; H119 7.79 11.28 14.62; H120 7.09 13.61 15.60; H121 6.29 13.30 18.15; H122 6.46 10.75 18.79; O141 3.69 10.31 16.35; H142 6.53 9.62 16.37; H143 4.05 9.47 16.06"}, "notes_on_the_results": {"doubts": ["The path's start lies 0.69 eV above the adsorbed complex. No path up to it was converged, so a higher saddle may lie there. Or a much easier way may start from that complex.", "The path starts where Hf112–C113, Hf112–C114 and Hf112–C115 parted already. No path up to there was converged, so a higher saddle may come first."]}, "run_times": ["search for the lowest product with the learned potential PET-MAD and D3(BJ), 2 runs (143 to 150 atoms): 647 to 737 s each on 16 vCPUs (Intel Xeon).", "first guesses at the step's saddles with the learned potential PET-MAD and D3(BJ), 2 runs (143 to 150 atoms): 430 to 871 s each on 16 vCPUs (AMD EPYC, Intel Xeon).", "relaxations with a learned potential, and not DFT, 3 runs (132 to 143 atoms): 39 to 65 s each on one shared H100.", "checks of the proposed structures with the learned potential PET-MAD and D3(BJ), 3 runs (143 to 150 atoms): 74 to 676 s each on 8 vCPUs (AMD EPYC).", "r²SCAN+rVV10 relaxation in our DFT code, with the learned potential PET-MAD choosing the steps, 17 runs (112 to 143 atoms): 32 to 284 s each on 16 vCPUs (AMD EPYC, Intel Xeon).", "r²SCAN+rVV10 single point in our DFT code, with a search for lower electronic states, 20 runs (112 to 143 atoms): 43 to 195 s each on 16 vCPUs (AMD EPYC).", "r²SCAN+rVV10 relaxation of a molecule in our DFT code, with the learned potential PET-MAD choosing the steps (38 atoms): 103 s on 16 vCPUs (AMD EPYC).", "r²SCAN+rVV10 single point of a molecule in our DFT code, with a search for lower electronic states (38 atoms): 48 s on 16 vCPUs (AMD EPYC).", "search for the step's paths with the learned potential PET-MAD and D3(BJ) (143 atoms): 8,609 s on 16 vCPUs (Intel Xeon).", "searches for saddles and their ends with a learned potential, and not DFT, 3 runs (143 atoms): 22 to 929 s each on one shared H100.", "turning groups about their bonds, with no energies: 3 s on 4 vCPUs (AMD EPYC).", "r²SCAN+rVV10 relaxation of a molecule in our DFT code, with the learned potential PET-MAD choosing the steps, 3 runs (3 to 11 atoms): 12 to 38 s each on 8 vCPUs (AMD EPYC).", "r²SCAN+rVV10 single point of a molecule in our DFT code, with a search for lower electronic states, 3 runs (3 to 11 atoms): 15 to 65 s each on 8 vCPUs (AMD EPYC).", "r²SCAN+rVV10 search for saddles and their ends in our DFT code, with the learned potential PET-MAD choosing the steps, 3 runs (143 atoms): 2,288 to 6,994 s each on 16 vCPUs (Intel Xeon).", "rev-vdW-DF2 single point in our DFT code, with a search for lower electronic states, 2 runs (132 to 140 atoms): 41 to 83 s each on 16 vCPUs (AMD EPYC).", "RPBE single point in our DFT code, with a search for lower electronic states, 2 runs (132 to 140 atoms): 46 to 94 s each on 16 vCPUs (AMD EPYC, Intel Xeon).", "HSE06-D3(BJ) single point in our DFT code, with a search for lower electronic states, 2 runs (132 to 140 atoms): 15 to 20 s each on one H200.", "ωB97M-V single point in our DFT code, with a search for lower electronic states, 2 runs (132 to 140 atoms): 24 to 25 s each on one H200.", "rev-vdW-DF2 single point of a molecule in our DFT code, with a search for lower electronic states, 2 runs (3 to 11 atoms): 11 to 41 s each on 8 vCPUs (AMD EPYC, Intel Xeon).", "RPBE single point of a molecule in our DFT code, with a search for lower electronic states, 2 runs (3 to 11 atoms): 6 to 16 s each on 8 vCPUs (AMD EPYC, Intel Xeon).", "HSE06-D3(BJ) single point of a molecule in our DFT code, with a search for lower electronic states, 2 runs (3 to 11 atoms): 12 to 50 s each on 8 vCPUs (AMD EPYC, Intel Xeon).", "ωB97M-V single point of a molecule in our DFT code, with a search for lower electronic states, 2 runs (3 to 11 atoms): 34 to 172 s each on 8 vCPUs (AMD EPYC, Intel Xeon).", "rev-vdW-DF2 single points on 4 structures in our DFT code, with a search for lower electronic states (143 atoms): 400 s on 16 vCPUs (AMD EPYC).", "RPBE single points on 4 structures in our DFT code, with a search for lower electronic states (143 atoms): 112 s on 16 vCPUs (AMD EPYC).", "HSE06-D3(BJ) single points on 4 structures in our DFT code, with a search for lower electronic states (143 atoms): 59 s on one H200.", "ωB97M-V single points on 4 structures in our DFT code, with a search for lower electronic states (143 atoms): 102 s on one H200.", "r²SCAN+rVV10 force constants by finite differences in our DFT code, 5 runs (132 to 143 atoms): 237 to 1,444 s each on 16 vCPUs (AMD EPYC, Intel Xeon).", "r²SCAN+rVV10 force constants by finite differences in our DFT code, 2 runs (3 to 11 atoms): 35 to 497 s each on 8 vCPUs (AMD EPYC, Intel Xeon)."]}